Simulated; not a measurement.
{"formula": "GaAlAs2", "space_group": "P-4m2", "property": "vacancy", "of": {"defect": "As vacancy", "charge": 0}, "method": {"name": "r²SCAN supercell, relaxed in a fixed cell", "program": "dft", "known_error": "In 25 pure metals the vacancy's energy was 0.3 eV from the measured one on average and up to 1.1 eV off, and five vacancies other than O's in compounds with a gap were 0.2 to 1.1 eV too low; no alloy or metallic compound was checked, and of magnetic compounds only two oxides, whose O vacancies were 0.3 and 0.9 eV too high."}, "notes": ["It is in a supercell of 64 atoms that repeats every 11.4 Å.", "In the compound the chemical potential of As is at most its element's, and wherever it is lower, the vacancy costs less by as much.", "Only the neutral defect was calculated, though in a crystal with a gap a charged one may cost less.", "The remaining notes are on the crystal's structure and ground state.", "The gap in r²SCAN is typically 20 to 30% too narrow, by our tests."], "structure": {"cell": {"a": 4.013, "c": 5.668}, "sites": [["Ga", "1a", 0, 0, 0], ["Al", "1c", 0.5, 0.5, 0.5], ["As", "2g", 0, 0.5, 0.2507]], "relaxed_in": "r²SCAN", "starting_structure": "an ordered model of a disordered alloy, made by putting other elements into a structure from the Materials Project or the Crystallography Open Database and relaxing it with the learned potential PET-OMat"}, "values": {"formation_energy_with_its_atom_put_in_its_element_eV": 4.17, "the_same_with_no_atom_moved_eV": 4.48, "element_as": "black As (space group Cmce, not its usual form)", "change_of_net_moment_muB": null}, "ground_state": {"method": "r²SCAN", "program": "dft", "energy_above_hull_meV_per_atom": 4, "magnetic_order": "none"}, "notes_on_the_results": {"notes": ["Relaxing moves the nearest atoms: 2 Al by 0.21 Å inwards on average; 2 Ga by 0.24 Å inwards on average.", "It has no moment in this cell, where both spins share an odd number of electrons equally, though a lone vacancy would have at least one unpaired. The crystal's gap in r²SCAN is 1.47 eV, and the vacancy leaves 1.0 electrons in it, about 1.0 eV above the valence band, and 1.0 empty states in it, about 1.0 eV above the valence band. Further empty levels lie down to about 0.1 eV under the conduction band.", "A learned potential (PET-OMat) gave DFT its first guess, and found no other low minimum by pushing the atoms around this vacancy."]}, "run_times": {"this_property": ["The learned potential PET-OMat, relaxations of a supercell with a vacancy (63 atoms, 1 defect position): 50 s on 16 vCPUs (AMD EPYC).", "r²SCAN relaxation in a fixed cell, 3 runs (9 k-points): from 44 s (63 atoms, 5 steps) to 1.8 min (63 atoms, spin-polarised, 4 steps) on 16 vCPUs (AMD EPYC), summing to 3.3 min.", "r²SCAN single point, 5 runs (63 atoms, spin-polarised): from 76 s to 96 s (both of those: 9 k-points) on 16 vCPUs (AMD EPYC), summing to 6.9 min.", "r²SCAN single point, 2 runs (4 atoms): 5 s (144 k-points) and 8 s (256 k-points) on 4 vCPUs.", "Together these used 3.0 vCPU-hours.", "Its runs, timed or not, include those on the perfect crystal, but not any shared ones behind its element's energy."]}}